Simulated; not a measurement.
{"film": "amorphous Ga–Zn oxide (Ga:Zn = 1:1)", "defect": "an oxygen vacancy", "method": "Plane-wave PAW DFT in VASP 6.6.1, with the potentials In_d, Ga_d_GW, Zn, O and H, at 450 eV, in a periodic amorphous cell of about 72 metal atoms, made self-consistent at the one k-point (¼, ¼, ¼). Each run begins with a rough one in PBEsol, which in a charged cell gives a BRMIX warning, as it starts from neutral atoms. Every run is a single point at a structure that r²SCAN relaxed in our DFT code, in a cell that a learned potential had quenched. A defect's structure is a minimum from a search about one site. It needn't be the lowest there, nor its charge the stable one. The cell has one defect for about 100 O, and a uniform background cancels any charge. Its O are matched to the perfect film's by the least movement, which also names any vacant site, and a distance from the defect is from the nearest of that site and its H. The O K edge is the absorption of X-rays by one O's 1s electron, in the dipole approximation, as the mean of three polarisations. The cell is made self-consistent, without spin, with a whole 1s electron or half of one taken from that O and from the cell, in the meta-GGA r²SCAN or LAK. With that density held, the empty levels are found at four special k-points. A line's energy is its level, plus the cost in total energy of the whole hole in the same functional, plus one constant for each method, which puts crystalline ZnO's highest peak at 537.6 eV, the median of seven published spectra, which span 1.1 eV. Lines are Gaussians, 1 eV wide at half height, and there are no vibrations or excitations of a second electron. Everything is for 528 to 548 eV. The edge is where the cross-section first reaches 0.25 Mb, the mean energy is weighted by it, and a peak is a maximum that stands out by 3% of the highest. An initial-state shift is the depth of r²SCAN's 1s level with no hole, less the mean in the perfect cell. For that, the levels of the half of the atoms that lie furthest from the defect are aligned with the perfect cell's. The O is the hydroxyl's, or at a vacancy the one within 4 Å whose level the vacancy changes most, up or down. It's compared with the O at the same site of the perfect film. A film's spectrum would be the mean over all its O. The initial-state shifts aren't corrected for the charged defect's periodic images or background. In, Ga and Zn count as bonded to O within 2.65, 2.35 and 2.5 Å, and to H within 2.45, 2.2 and 2.25, and H to O within 1.3.", "film's_making": "The film is modelled by 8 cubic, periodic and stoichiometric cells of 162 atoms, with no surface and no hydrogen of their own. A learned potential cooled each from a melt, at 10 K/ps from 1,900 to 700 K, at no pressure. r²SCAN relaxed the cells to zero pressure, though a cube keeps a shear stress of about 1 GPa, and aged them: it put a vacancy (neutral, and +2) or a proton at each O, or a hydride beside each metal atom, relaxed, undid that and relaxed again, and kept any form that was over 0.04 eV lower with no O–O or metal–metal bond. A wider search can still find lower ones. A sputtered or ALD film isn't made so, and its structure may differ.", "known_errors": "At three sites in r²SCAN with a whole hole, a 3×3×3 mesh in place of the four k-points changed the cross-section by 1% on average, and moved the edge and peaks by at most 0.1 eV, though a faint peak can come or go. No larger cell was tried, and no second code has repeated a spectrum.", "lab_check": "Six measured peaks of crystalline β-Ga₂O₃, In₂O₃ and Mg(OH)₂ were compared with our nearest ones. On the scale that we had fixed beforehand, from the highest peaks of ZnO and MgO, r²SCAN's with a whole hole were 1.0 eV off on average, or 30% of the peaks' spacing, which misses our bar of 15%. That matched different peaks of MgO, so after seeing the spectra we set the scale here on ZnO alone. On it the miss is 0.5 eV (15%) with a whole hole in either functional, which is no fresh test. Half a hole does as well on the oxides, but gives no separate first peak in the hydroxide. The heights weren't checked, and we found no measured spectrum of a film like these or of a defect.", "series": "O K edges: oxygen vacancies in amorphous Ga–Zn oxide (Ga:Zn = 1:1)", "cell": {"name": "cell 1, site 138", "atoms_with_no_defect": "Ga36 Zn36 O90", "side_Å": 12.61, "film's_density_g/cm³": 5.17}, "charge": "+2", "metals_about_the_vacant_site_in_the_perfect_film": "Ga2Zn2", "atoms_within_4_Å_of_the_defect_or_described_below,_by_their_numbers_in_this_cell,_xyz_in_Å": "the vacant site: 0.00 0.00 0.00; Ga 13: -2.08 0.57 1.30; Zn 65: 0.43 -1.24 2.26; O 123: 1.88 1.93 0.03; O 117: -2.91 0.07 -0.13; O 136: -1.36 -0.56 2.53; Zn 39: 2.91 0.21 0.66; O 74: -1.21 -2.71 -0.59; Zn 63: -0.65 -1.99 -2.24; Ga 23: 1.01 2.48 -1.48; O 99: 2.00 -0.14 2.41; O 100: -1.49 2.21 1.65; O 87: -0.79 2.58 -1.62; O 135: 1.01 -2.93 1.56; O 98: 3.34 -0.45 -1.30; O 114: -1.15 -0.57 -3.38; O 126: 1.17 1.50 -3.16; Zn 70: -1.73 3.28 -0.07", "O": "atom 136", "is": "the most changed O within 4 Å", "neighbours_(and_how_many_O_each_metal_has)": "Ga at 1.82 Å (3 O), Ga at 1.89 Å (4 O), Zn at 1.93 Å (3 O)", "from_the_defect_Å": 2.92, "in_the_perfect_film": "Ga at 1.84 Å (4 O), Ga at 1.85 Å (4 O), Zn at 1.98 Å (4 O)", "moved_from_there_Å": 0.11, "initial-state_shift_in_r²SCAN_eV": 0.95, "of_which_the_change_from_the_perfect_film_eV": 0.58, "absorption_in_the_perfect_film": {"cross-section_in_Mb_at_every_0.5_eV_from_528_eV": {"r²SCAN, whole hole": "0.00 0.00 0.00 0.00 0.00 0.00 0.00 0.01 0.04 0.13 0.36 0.71 1.03 1.18 1.24 1.10 0.87 0.85 0.90 0.82 0.74 0.73 0.71 0.62 0.51 0.44 0.44 0.44 0.43 0.41 0.37 0.34 0.34 0.36 0.40 0.44 0.45 0.40 0.36 0.34 0.35", "r²SCAN, half a hole": "0.00 0.00 0.00 0.00 0.00 0.00 0.00 0.02 0.06 0.15 0.30 0.50 0.68 0.90 1.14 1.18 1.08 1.06 1.04 0.98 0.96 1.00 0.98 0.82 0.65 0.61 0.62 0.60 0.55 0.49 0.44 0.42 0.42 0.46 0.51 0.55 0.51 0.44 0.40 0.40 0.43", "LAK, whole hole": "0.00 0.00 0.00 0.00 0.00 0.00 0.00 0.01 0.05 0.18 0.44 0.80 1.07 1.20 1.19 0.98 0.80 0.81 0.85 0.78 0.72 0.71 0.66 0.58 0.48 0.43 0.44 0.43 0.41 0.39 0.35 0.33 0.33 0.35 0.39 0.44 0.45 0.39 0.34 0.33 0.36"}, "peaks_in_eV_(and_Mb)": {"r²SCAN, whole hole": "534.9 (1.24), 537.0 (0.90), 545.9 (0.45)", "r²SCAN, half a hole": "535.3 (1.20), 538.7 (1.01), 545.6 (0.55)", "LAK, whole hole": "534.7 (1.22), 536.9 (0.85), 545.8 (0.45)"}, "edge_eV": {"r²SCAN, whole hole": 532.79, "r²SCAN, half a hole": 532.85, "LAK, whole hole": 532.66}, "mean_energy_eV": {"r²SCAN, whole hole": 538.81, "r²SCAN, half a hole": 539.26, "LAK, whole hole": 538.73}}, "absorption_with_the_defect": {"cross-section_in_Mb_at_every_0.5_eV_from_528_eV": {"r²SCAN, whole hole": "0.00 0.00 0.00 0.00 0.00 0.00 0.00 0.02 0.07 0.18 0.56 1.15 1.39 1.13 0.88 0.78 0.64 0.58 0.64 0.73 0.76 0.78 0.77 0.70 0.59 0.48 0.43 0.44 0.45 0.46 0.42 0.39 0.38 0.37 0.38 0.39 0.38 0.41 0.40 0.40 0.38", "r²SCAN, half a hole": "0.00 0.00 0.00 0.00 0.00 0.00 0.00 0.01 0.06 0.17 0.41 0.80 1.12 1.19 1.13 0.98 0.74 0.67 0.74 0.83 0.91 0.95 0.97 0.90 0.76 0.63 0.59 0.57 0.59 0.57 0.51 0.48 0.45 0.46 0.46 0.46 0.48 0.46 0.45 0.44 0.41", "LAK, whole hole": "0.00 0.00 0.00 0.00 0.00 0.00 0.01 0.04 0.11 0.29 0.78 1.24 1.20 0.95 0.82 0.73 0.60 0.58 0.66 0.72 0.73 0.74 0.74 0.65 0.54 0.46 0.43 0.44 0.43 0.44 0.41 0.37 0.36 0.35 0.38 0.39 0.39 0.41 0.39 0.37 0.35"}, "peaks_in_eV_(and_Mb)": {"r²SCAN, whole hole": "533.9 (1.39), 538.6 (0.78)", "r²SCAN, half a hole": "534.4 (1.19), 538.9 (0.97)", "LAK, whole hole": "533.7 (1.29), 538.7 (0.75), 546.5 (0.41)"}, "edge_eV": {"r²SCAN, whole hole": 532.64, "r²SCAN, half a hole": 532.7, "LAK, whole hole": 532.44}, "mean_energy_eV": {"r²SCAN, whole hole": 538.8, "r²SCAN, half a hole": 539.18, "LAK, whole hole": 538.71}}, "change_from_the_perfect_film_eV": {"edge": {"r²SCAN, whole hole": -0.15, "r²SCAN, half a hole": -0.14, "LAK, whole hole": -0.22}, "mean energy": {"r²SCAN, whole hole": -0.01, "r²SCAN, half a hole": -0.08, "LAK, whole hole": -0.02}}, "run_times": ["r²SCAN ground state, with core levels and field gradients, in VASP, 2 runs (161 to 162 atoms): 490 to 800 s each on 16 vCPUs (AMD EPYC).", "r²SCAN single point with a core hole, and its absorption at that density, in VASP, 2 runs (161 to 162 atoms): 1,660 to 1,839 s each on 16 vCPUs (AMD EPYC, Intel Xeon).", "r²SCAN single point with half a core hole, and its absorption at that density, in VASP, 2 runs (161 to 162 atoms): 1,048 to 1,660 s each on 16 vCPUs (AMD EPYC).", "LAK single point with a core hole, and its absorption at that density, in VASP, 2 runs (161 to 162 atoms): 1,657 to 1,694 s each on 16 vCPUs (AMD EPYC, Intel Xeon).", "LAK ground state, with core levels and field gradients, in VASP, 2 runs (161 to 162 atoms): 599 to 633 s each on 16 vCPUs (AMD EPYC)."]}